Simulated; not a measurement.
{"formula": "NaMg2GaS4", "space_group": "I-42m", "property": "refractive index and optical absorption", "method": {"name": "r²SCAN by independent particles, moved to HSE06's gap, without excitons, local fields, phonons or spin–orbit coupling", "program": "dft", "known_error": "In our tests on 54 crystals with direct gaps over 1.2 eV, it missed the refractive index measured below the gap by 3% on average, while Abbe numbers were about a quarter too high, and absorption near the edge was often only half the measured."}, "notes": ["The remaining notes are on the crystal's structure and ground state.", "The gap in r²SCAN is typically 20 to 30% too narrow, by our tests."], "structure": {"cell": {"a": 5.999, "c": 10.151}, "sites": [["Na", "2a", 0, 0, 0], ["Mg", "4d", 0, 0.5, 0.25], ["Ga", "2b", 0, 0, 0.5], ["S", "8i", 0.2197, 0.2197, 0.3711]], "relaxed_in": "r²SCAN", "starting_structure": "a calculated one from the Alexandria database"}, "values": {"refractive_index_at_long_wavelengths": 2.02, "electronic_permittivity": 4.09, "refractive_index_at_589_nm": 2.09, "birefringence_at_long_wavelengths": 0.002, "birefringence_at_589_nm": 0.006, "abbe_number": 22, "onset_of_direct_absorption_at_1_per_μm_eV": 4.27, "onset_above_band_gap_eV": 0.09, "onset_of_direct_absorption_at_10_per_μm_eV": 5.01, "direct_absorption_at_589_nm_per_μm": 0, "efficiency_of_an_ideal_solar_cell_0.5_μm_thick_by_direct_absorption_percent": 0.0}, "ground_state": {"method": "r²SCAN", "program": "dft", "energy_above_hull_meV_per_atom": 32, "magnetic_order": "none"}, "notes_on_the_results": {"notes": ["Every transition is moved up by 0.46 eV, which makes the least direct gap 4.18 eV, as in HSE06. That is also its band gap.", "The transition across r²SCAN's least direct gap, at Γ, is allowed: its Kane energy 2|p|²/m is 3.60 eV, as a mean over polarisations (0.00 across c and 11 along c).", "Some polarisation reaches 1 per μm at 4.19 eV, and at 4.34 eV all of them do, a spread of 0.15 eV. By axis, it is first reached at 4.34 eV across c and 4.19 eV along c.", "Up to 11 eV, the mean ε₂, smoothed by 0.1 eV, has peaks of 8.1 at 7.1 eV and 7.6 at 8.4 eV.", "The onsets share the error of HSE06's gap. In our tests on crystals other than halides to which it gave 4 to 6 eV, HSE06 missed 14 measured band gaps by 0.4 eV on average, nearly always too narrow, and 28 edges of absorption by as much, either way."]}, "run_times": {"this_property": ["HSE06 single point with band energies (8 atoms, 32 k-points, bands at 3 k-points): 18 s on 16 vCPUs (Intel Xeon).", "r²SCAN single point with independent-particle optics (8 atoms, 5×5×5 k-mesh, 68 bands, k·p interpolation between the k-points): 58 s on 4 vCPUs (Intel Xeon).", "r²SCAN single point with independent-particle optics (8 atoms, 5×5×5 k-mesh, 1 k-point for the optics, 18 empty bands): 18 s on 4 vCPUs (Intel Xeon).", "Together these used 9.9 vCPU-minutes."]}}